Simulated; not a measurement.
{"formula": "LiZnSb", "space_group": "F-43m", "property": "Seebeck coefficient against doping and temperature", "of": {"carriers": "holes"}, "method": {"name": "Boltzmann equation at a constant relaxation time, on r²SCAN's bands with spin–orbit coupling", "program": "The DFT code and BoltzTraP2 26.3.1", "known_error": "In our only tests with gaps over 1 eV in r²SCAN, on three oxides and TiCoSb, whose gaps reach 2.2 eV, it fell short of all 14 measured coefficients, typically by a third."}, "notes": ["BoltzTraP2 interpolated the bands from 292 k-points that symmetry leaves distinct, and misses further points near the edges by about 1 meV.", "Each mass is that of one parabolic band with as many holes and the same conductivity or Seebeck coefficient. Those are of the holes alone, and count the undoped crystal's own among them.", "While one sign of carrier conducts, the coefficient depends on how the relaxation time changes with energy, and not on its length. The second set of values has scattering in proportion to the density of states, which in doped crystals missed measurements by more, nearly always falling short, and sometimes had the wrong sign.", "Doping only moves the Fermi level in the static crystal's bands, which is crude at 10²¹ per cm³. Phonon drag and polarons are left out, and whether the crystal can be so doped or so heated isn't calculated.", "The remaining notes are on the crystal's structure and ground state.", "The gap in r²SCAN is typically 20 to 30% too narrow, by our tests.", "With spin–orbit coupling a gap in r²SCAN is usually too narrow, so it needn't be nearer the real one than the gap without."], "caution": "Some of these results are doubtful; see the notes after them.", "values": {"net_doping_per_cm3": [1e+18, 1e+19, 1e+20, 1e+21], "seebeck_coefficient_microvolt_per_K": {"300 K": [381, 194, 67, null], "600 K": [483, 290, 128, null], "900 K": [512, 354, 179, null]}, "seebeck_coefficient_with_scattering_by_density_of_states_microvolt_per_K": {"300 K": [322, 142, 30, null], "600 K": [415, 223, 68, null], "900 K": [467, 278, 106, null]}, "conductivity_over_relaxation_time_1e18_per_ohm_m_s": {"300 K": [0.11, 1.1, 9.1, null], "600 K": [0.098, 0.97, 8.7, null], "900 K": [0.094, 0.89, 8.3, null]}, "undoped_seebeck_coefficient_microvolt_per_K": {"600 K": -14, "900 K": -47}, "undoped_seebeck_coefficient_with_scattering_by_density_of_states_microvolt_per_K": {"600 K": 704, "900 K": 480}, "undoped_conductivity_over_relaxation_time_1e18_per_ohm_m_s": {"600 K": 0.00053, "900 K": 0.028}, "undoped_carriers_of_each_sign_per_cm3": {"600 K": 2900000000000000.0, "900 K": 1.7e+17}, "fermi_level_below_the_valence_band_top_eV": {"300 K": [-0.05, 0.02, 0.16, null], "600 K": [-0.16, -0.03, 0.14, null], "900 K": [-0.29, -0.11, 0.11, null]}, "conductivity_mass_in_electron_masses": {"300 K": [0.26, 0.27, 0.31, null], "600 K": [0.29, 0.29, 0.32, null], "900 K": [0.31, 0.32, 0.34, null]}, "seebeck_mass_in_electron_masses": {"300 K": [0.42, 0.42, 0.5, null], "600 K": [0.46, 0.47, 0.53, null], "900 K": [0.52, 0.52, 0.57, null]}, "highest_power_factor_over_relaxation_time_1e10_W_per_m_K2_s": {"300 K": 4.5, "600 K": 16, "900 K": 35}, "doping_at_that_power_factor_per_cm3": {"300 K": 3e+19, "600 K": 9e+20, "900 K": 9e+20}, "seebeck_coefficient_at_that_power_factor_microvolt_per_K": {"300 K": 120, "600 K": 52, "900 K": 76}, "with_a_coefficient_of_at_least_100_microvolt_per_K": {"highest_power_factor_over_relaxation_time_1e10_W_per_m_K2_s": {"600 K": 15, "900 K": 33}, "doping_at_that_power_factor_per_cm3": {"600 K": 2e+20, "900 K": 4e+20}, "seebeck_coefficient_at_that_power_factor_microvolt_per_K": {"600 K": 101, "900 K": 101}}, "gap_of_these_bands_eV": 1.02}, "structure": {"cell": {"a": 6.344}, "sites": [["Li", "4a", 0, 0, 0], ["Zn", "4b", 0.5, 0.5, 0.5], ["Sb", "4c", 0.25, 0.25, 0.25]], "relaxed_in": "r²SCAN", "starting_structure": "a calculated one from the Materials Cloud three-dimensional crystals database, as copied in the data set Massive Atomic Diversity"}, "ground_state": {"method": "r²SCAN", "program": "dft", "energy_above_hull_meV_per_atom": 10, "magnetic_order": "none"}, "notes_on_the_results": {"notes": ["The undoped crystal's own electrons and holes change the coefficient by 10 μV/K or more up to 10¹⁸ per cm³ at 900 K, and the second set's often at heavier doping and lower temperature too. Those values hang on the gap, and on giving electrons and holes the same relaxation time. r²SCAN usually makes a gap too narrow. HSE06 gives these bands a gap of 1.17 eV.", "The bands have a gap of 1.02 eV, against a gap of 1.23 eV without spin–orbit coupling.", "Within 0.3 eV of their top, the valence bands have maxima at Γ (one valley, shared by 2 bands).", "The undoped values hang on the gap, and the coefficient above all on the assumption that electrons and holes have the same relaxation time. At 600 and 900 K the two sets disagree even in its sign, so the bands alone don't settle it. At 600 K they hold only for a perfect crystal, since a real one's defects can outnumber so few carriers. At 600 K the coefficient can be tens of μV/K off, since the sums count no state over 18 kT from the Fermi level. At 300 K the gap is too wide for the sums to give them.", "A null Seebeck coefficient at one doping is where the Fermi level would lie over 0.5 eV beyond the gap, which wasn't calculated.", "The highest power factor is sought among the dopings of 10¹⁷ to 10²¹ per cm³ that give the coefficient the carriers' own sign, and leave the Fermi level within 0.5 eV of the gap. At 600 and 900 K it is still rising at one of those limits. At 600 and 900 K its coefficient is under 100 μV/K in size, so the carriers' own conduction of heat would leave a poor thermoelectric.", "The remaining notes are on the crystal's structure and ground state.", "The crystal lies 10 meV per atom above another structure of this formula, one from Alexandria in space group F-43m too but with its atoms arranged differently.", "Another structure of this formula, one from the Materials Project in space group P6_3mc, lies 6 meV per atom below the crystal."]}, "run_times": {"this_property": ["r²SCAN+SOC single point with band energies, 4 runs (3 atoms, 5×5×5 k-mesh): from 9 s (bands at 33 k-points) to 24 s (bands at 140 k-points) on 4 vCPUs (Intel Xeon), summing to 65 s.", "BoltzTraP2, band interpolation and Boltzmann transport (3 atoms, 10 bands, 292 irreducible k-points): 30 s on 4 vCPUs (AMD EPYC).", "BoltzTraP2, band interpolation and search for valleys (3 atoms, 10 bands, 292 irreducible k-points): 34 s on 4 vCPUs (AMD EPYC).", "Together these used 8.6 vCPU-minutes."]}}